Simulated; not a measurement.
{"formula": "Ba3Ag2Ge2", "space_group": "C2/m", "property": "orbital make-up of the electronic states", "method": {"name": "r²SCAN, with Löwdin's projections of the states", "program": "our DFT code", "known_error": "In our tests on 61 crystals, our DFT code and VASP agreed within 0.05 eV on a centre and 1 point on a share nine times in ten, but another choice of orbitals often changes a share by 10 to 60% of itself, and typically moves a centre by 0.1 eV, or by 0.3 for an early metal's d and 0.7 for a metal's p."}, "notes": ["Our DFT code projects the states on free atoms' orbitals, made orthogonal by Löwdin's method, and our own script averages over energy, so counts and shares are approximate.", "A shell's centre is the mean energy of the middle 80% of its filled states, over all its element's atoms, and its marks are the means around their 10% and 90% points. Its count includes its share of the bonds, so a formally empty shell has one too.", "Energies are from the Fermi level, and states are counted down to −12 eV, or −17 for Ba 5p, Ge 4s and Ge 4p. A shell may have gaps between its marks, so its centre is a mean and needn't be a level. Weight in a distant band can pull a mark far out, and the centre too.", "Densities of states are of both spins, and are converged to about 5%, except beside narrow peaks and in dips. Those at the Fermi level are averaged over about 0.1 eV, so beside a steep edge they take in its tail.", "The rest of the states lies in shells that aren't named, such as most elements' outer s, or in no orbital, as between the atoms. Most metals' empty p shells aren't projected on, so their neighbours' counts and shares take in part of that weight.", "The empty d shell of Ba is projected on for the shares, and not for the counts.", "The d shell of Ba is wide enough to take in part of the neighbours' states, so its weight at the Fermi level can be too high.", "These states are calculated without spin–orbit coupling, which would split Ba 5p."], "structure": {"cell": {"a": 12.004, "b": 4.949, "c": 8.024, "beta": 109.62}, "sites": [["Ba", "2a", 0, 0, 0], ["Ba", "4i", 0.1766, 0, 0.6312], ["Ag", "4i", 0.3124, 0, 0.0781], ["Ge", "4i", 0.4778, 0, 0.6462]], "relaxed_in": "r²SCAN", "starting_structure": "a calculated one from the Alexandria database"}, "values": {"filled_shells": {"Ba 5p": {"electrons_per_atom": 6.0, "centre_eV": -13.92, "lower_mark_eV": -14.2, "upper_mark_eV": -13.6}, "Ag 4d": {"electrons_per_atom": 9.9, "centre_eV": -4.81, "lower_mark_eV": -5.3, "upper_mark_eV": -4.3}, "Ge 4s": {"electrons_per_atom": 1.7, "centre_eV": -7.74, "lower_mark_eV": -9.0, "upper_mark_eV": -4.5}, "Ge 4p": {"electrons_per_atom": 3.7, "centre_eV": -1.49, "lower_mark_eV": -5.1, "upper_mark_eV": -0.2}}, "states_at_the_fermi_level_per_eV_per_atom": 0.66, "mean_states_per_eV_per_atom_in_ranges_from_the_fermi_level": {"−1.5 to 0 eV": 0.61, "−0.3 to 0 eV": 0.71, "0 to 0.3 eV": 0.41, "0 to 1.5 eV": 0.62}, "shares_at_the_fermi_level_percent": {"Ge 4p": 42, "Ba 5d": 37, "Ag 4d": 2, "Ge 4s": 1, "the rest": 17}, "states_at_the_fermi_level_per_eV_per_atom_of_its_element": {"Ba 5d": 0.57, "Ag 4d": 0.045, "Ge 4s": 0.02, "Ge 4p": 0.97}}, "ground_state": {"method": "r²SCAN", "program": "our DFT code", "energy_above_hull_meV_per_atom": 56, "magnetic_order": "none"}, "notes_on_the_results": {"notes": ["Within 1.5 eV of the Fermi level the density of states, per eV and atom and averaged over about 0.1 eV, is highest (1.00) at +0.95 eV. Within 1.5 eV of the Fermi level it is lowest (0.30) at +0.30 eV."]}, "run_times": {"this_property": ["Our DFT code, r²SCAN single point with density of states, 2 runs (7 atoms, 320 k-points, 2,025-point k-mesh for the density of states): 44 to 48 s each on 16 vCPUs (AMD EPYC).", "Of these, the runs added for the analysis of the shells (methods run: r²SCAN) used 12 vCPU-minutes.", "Of these, the runs added for the analysis of the Fermi level (methods run: r²SCAN) used 13 vCPU-minutes.", "A calculation may also rest on runs that weren't added for it."]}}